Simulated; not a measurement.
{"material": "amorphous Si₇₄C₁₃N₁₃ at 2.398 g/cm³", "nominal_atomic_percent": {"C": 13.0, "N": 13.0, "Si": 74.0}, "how_its_cells_were_made": "Learned potentials (NEPs) cooled 6 melts of about 100 atoms (starting temperature 3100 to 3900 K) at 7.3 to 30 K/ps, at the stated density. Of several coolings of each, the amorphous one of lowest energy was annealed by the learned potential PET-MAD. The amorphous ones were 2 from NEP89 and 4 from the NEP fitted to PBEsol. VASP, in r²SCAN+rVV10 without spin, then relaxed each glass's atoms at 0 K. Springs hindered gas molecules from forming while it was hot. The density is an input. So fast a quench leaves far more dangling bonds than a real film has, and the composition may really crystallise or unmix.", "cell": "Number 6 of 6. One cell's values scatter about the glass's.", "atoms_in_the_cell": {"C": 13, "N": 14, "Si": 76}, "structure": {"method": "A learned potential's quench, last relaxed in r²SCAN+rVV10 by our DFT code.", "cubic_cell_side_angstrom": 11.986, "positions_angstrom": {"C": [[4.84, 11.92, 4.06], [9.79, 5.42, 9.59], [2.98, 2.38, 2.95], [3.93, 1.08, 0.78], [0.4, 4.54, 8.07], [0.66, 6.26, 5.31], [10.8, 3.83, 4.38], [9.77, 5.77, 6.51], [2.12, 1.24, 10.11], [9.89, 2.96, 7.65], [4.33, 2.16, 5.68], [3.77, 5.14, 4.64], [2.39, 4.25, 10.67]], "N": [[5.92, 2.88, 8.43], [0.87, 1.51, 7.32], [1.62, 3.5, 5.45], [1.1, 4.38, 2.82], [0.96, 2.25, 0.62], [2.23, 11.45, 3.13], [0.54, 6.29, 10.57], [3.04, 3.19, 7.98], [10.32, 7.99, 11.07], [8.18, 3.31, 5.36], [7.95, 0.95, 9.0], [1.5, 11.38, 0.41], [11.58, 3.23, 10.5], [11.51, 7.35, 8.24]], "Si": [[5.52, 5.92, 10.26], [1.18, 2.64, 2.45], [8.66, 5.88, 8.07], [5.45, 10.12, 4.26], [1.54, 5.43, 9.38], [10.07, 4.66, 2.7], [11.73, 7.8, 4.53], [1.44, 3.18, 7.16], [4.2, 2.88, 1.49], [4.05, 9.88, 8.93], [3.27, 6.82, 1.04], [6.87, 4.32, 9.06], [4.17, 8.14, 4.87], [7.53, 8.22, 7.74], [8.56, 4.65, 10.9], [8.6, 8.35, 11.48], [10.98, 6.85, 9.89], [0.94, 8.39, 7.91], [4.64, 3.2, 7.21], [0.11, 0.79, 5.83], [1.86, 10.37, 1.82], [6.11, 9.09, 2.22], [5.12, 10.12, 10.96], [3.86, 4.87, 11.75], [6.88, 10.09, 6.2], [11.13, 2.0, 11.68], [7.35, 9.55, 9.89], [1.8, 11.38, 4.9], [7.23, 6.42, 11.86], [2.77, 2.79, 9.63], [2.66, 6.78, 7.93], [4.05, 9.12, 0.92], [0.54, 4.56, 4.5], [7.99, 1.55, 5.43], [4.3, 6.38, 3.24], [8.12, 9.94, 1.3], [6.19, 1.22, 9.04], [1.01, 6.89, 0.24], [11.6, 6.0, 7.04], [5.3, 5.06, 5.86], [3.58, 0.56, 2.76], [10.6, 11.12, 6.71], [3.89, 0.26, 5.74], [5.3, 11.42, 7.54], [8.34, 6.1, 3.49], [0.95, 0.53, 8.81], [3.19, 3.29, 4.62], [8.55, 11.71, 10.13], [9.43, 3.27, 0.81], [1.67, 10.25, 9.1], [11.7, 9.19, 2.49], [5.33, 0.41, 11.48], [0.8, 3.86, 11.62], [9.65, 10.4, 3.13], [5.65, 7.27, 6.58], [11.55, 8.67, 0.19], [9.1, 9.79, 5.4], [6.25, 2.9, 2.74], [7.11, 4.36, 4.46], [0.45, 9.61, 5.94], [10.87, 3.87, 8.98], [2.16, 0.94, 11.93], [9.35, 0.77, 3.55], [4.63, 7.59, 8.68], [0.14, 5.19, 1.57], [8.97, 1.4, 7.62], [7.52, 0.03, 0.29], [9.5, 7.26, 5.22], [5.78, 1.5, 4.56], [9.69, 3.92, 5.99], [8.05, 1.72, 1.8], [6.49, 6.75, 2.17], [0.53, 10.54, 11.18], [10.96, 0.09, 10.27], [11.32, 2.02, 3.97], [2.58, 6.41, 5.61]]}}, "density": {"method": "It's an input.", "g_per_cm3": 2.4}, "pressure": {"method": "The static pressure at that density, in r²SCAN+rVV10 by our DFT code.", "known_error": "It was within 1.5 GPa of VASP's in 19 films. It depends on the quench, and isn't a prediction of a deposited film's stress.", "gpa": -6.6}, "thermal_conductivity": {"method": "Calculated by the harmonic theory of Allen and Feldman, in r²SCAN+rVV10 without spin, by our plane-wave PAW DFT code. That relaxed the cell's atoms again at its volume, to 0.003 eV/Å, and found its force constants by perturbation theory, at 500 eV and the k-point (¼, ¼, ¼). They were interpolated to 4×4×4 wavevectors, with the long-ranged forces of the Born charges. A mode's diffusivity sums its couplings to the others by the heat flux, and we gave that sum's delta function a Gaussian's standard deviation of 1.2 meV, which is four spacings of the lower half of the modes. The modes have Bose–Einstein statistics, and the structure is frozen at every temperature. Anharmonicity, the long free paths of sound waves, any electrons' heat and a film's interfaces are left out.", "known_error": "It failed its check, and can read far too low. For 17 films of silicon nitride, silicon and carbon at room temperature, it gave a median 0.7 of the measured value, and 0.4 to 1.0 for eight in ten. It told them apart no better than one constant does. Hydrogenated silicon came out at a third of the measured value, and a bulk diamond-like carbon at under a tenth. Three carbon films read 0.8 to 1.5 at room temperature, and 0.4 to 0.9 at 100 K.", "cautions": ["Some of these results are doubtful; see the notes after them."], "at_300_k_w_per_m_k": 0.864, "along_x_y_and_z_at_300_k_w_per_m_k": [0.833, 0.79, 0.967], "by_temperature_w_per_m_k": {"100 K": 0.456, "150 K": 0.638, "200 K": 0.75, "250 K": 0.819, "300 K": 0.864, "400 K": 0.915, "500 K": 0.942, "600 K": 0.958}, "notes_on_the_results": {"cautions": ["In this cell, halving or doubling the Gaussian changes the value at 300 K by 11%.", "In this cell, halving or doubling the Gaussian changes the value at 100 K by 19%."]}}, "dielectric_response": {"method": "Perturbation theory in r²SCAN+rVV10 by our DFT code, on a shifted 2×2×2 mesh, with the ions' part from the harmonic modes at Γ. One soft mode can dominate that part in a cell.", "known_error": "These weren't checked against measurements, and defect levels in a quenched cell's gap can inflate them. In 16 cells the electronic constant was a median 7% above that of a method in VASP, and the static one 11%.", "electronic_dielectric_constant": 12.5, "static_dielectric_constant": 15.8, "mean_born_charges_e": {"C": -3.04, "N": -3.42, "Si": 1.15}}, "run_times": ["r²SCAN+rVV10 relaxation, perturbation theory with a field and Allen–Feldman sums in our DFT code (103 atoms): 795 s on 16 vCPUs (AMD EPYC)."]}